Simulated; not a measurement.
{"material": "amorphous SiO₂/largely crystalline HfO₂ with an oxide layer of 50% Nd and 50% Sc", "family": "dipole layers between amorphous silica and largely crystalline hafnia", "design": {"dopant": "Sc", "codopant": "Nd", "share": 50}, "added_cations_1e14_per_cm2": {"Nd": 3.63, "Sc": 3.63}, "method": "Learned potentials made this structure. NEP89 quenched the two films, and PET-MAD relaxed them, and then, with every mass set to 25 u, melted the middle of the stack at 5000 K, held it at 3200 K for 4.5 ps, cooled it to 1400 K in 9 ps and then to 100 K, and relaxed it. r²SCAN in our DFT code at 500 eV (PAW, Γ point, dipole correction) then relaxed it for up to 12 steps, towards 0.12 eV/Å. Atoms tagged 0 stayed where the potentials put them, and those tagged 2 moved as one body. The undoped stacks' and crystalline oxides' values were calculated beforehand in our DFT code, with the same PAW files. A threshold shift is the vacuum step of a blank, which is the same stack with a layer of HfO₂, less this stack's. The learned potential is poor for open 4f shells, so it melted La in place of Nd, and only the DFT relaxation tells the two apart. There Nd is trivalent, with its 4f electrons held in the core, so their levels are left out of the gap.", "check_against_measurements": "This method missed its check: for six elements, differences between mean shifts were 0.32 V off, where 0.25 was allowed and predicting no change gives 0.44. That supports a large change's direction, and not its size. The other quantities are unchecked. No measured shift was compared for Nd. Measured with Sc alone, in other stacks: −0.05 V for a whole film of its oxide, with fixed charge taken out (Adachi et al., ECS Transactions 11(4), 157, 2007).", "limits": "There is no silicon channel, gate metal or fixed charge, and the layer was put at the interface by hand. The potentials have no explicit long-range electrostatics. PET-MAD's energies favour large dipoles more than r²SCAN's do, so it probably exaggerates differences between layers. The slab's free faces can set its gap. The melt's height is fixed by an assumed volume for each oxide, which the added thickness mostly repeats.", "note": "This is one small glass. Its step scatters from glass to glass by 0.6 to 1.2 V, depending on the layer, so only the mean of many is a prediction. A state's shares are as our DFT code divides it among the atoms, and another division would give other shares.", "caution": "Some of these results are doubtful; see the notes after them.", "zero_of_the_shifts": "The blank only adds HfO₂ to HfO₂, which should shift nothing, yet its vacuum step lies 0.26 ± 0.05 V from that of the stack with no layer, for an unknown cause. So the zero of these shifts is unsure by about that much, and those from the blank were mostly more negative than the measured ones.", "threshold_shift_of_all_cells_V": {"mean": -0.433, "standard_error": 0.063, "cells": 128, "mean_from_the_stack_with_no_layer": -0.168}, "r2SCAN": {"vacuum_step_hafnia_less_silica_eV": -1.955, "slab_gap_eV": 3.819, "highest_filled_state_shares": {"Si": 0.0, "O": 0.94, "Hf": 0.06, "Nd": 0.01, "Sc": 0.0}, "lowest_empty_state_shares": {"Si": 0.0, "O": 0.4, "Hf": 0.59, "Nd": 0.01, "Sc": 0.0}, "threshold_shift_V": 0.043, "largest_force_left_eV_per_angstrom": 0.064, "dopants": {"Nd": {"effective_coordination_number": 5.62, "oxygen_bond_angstrom": 2.422, "share_of_its_oxygens_on_Si": 0.32, "share_of_its_oxygens_on_Hf": 0.68}, "Sc": {"effective_coordination_number": 4.75, "oxygen_bond_angstrom": 2.064, "share_of_its_oxygens_on_Si": 0.53, "share_of_its_oxygens_on_Hf": 0.53}}, "Si_O_Si_bridges": 41, "oxygens_on_one_Si": 14, "O_O_bonds": 0}, "structure_from_the_learned_potentials": {"cell_angstrom": [10.5, 10.5, 29.0], "elements": "Si Si O O O O Si Si O Si Si Si O O Si O O O O O Si Si Si O Si Si O O Si Si O Si O O O O O Si Si O O O O O O O O O O O Si O Si O O O Si O O O Si O O O O O O O O Si Si O O O O O O O O Hf Hf O Hf Hf O O Hf O O Hf Hf O O O Hf O O O O O O O Hf O O Hf Hf Hf Hf O O Hf Hf O O O Hf Hf O O O O O O Hf O O Hf Hf O O O O Hf O O Hf O O O Hf O Hf O O O O O Nd O O O Nd Sc O Nd Sc Sc Sc Nd O O O O", "tags": "01010001011101111101010101100000111011110001101110110101101000011001101012222211222222211221121212121111111222211221222111212212121221111122111111111111111111111111", "positions_angstrom": [[0.085, 1.847, 6.339], [1.066, 8.152, 9.388], [5.733, 1.923, 9.001], [10.373, 0.859, 14.893], [9.48, 2.924, 5.708], [9.494, 8.159, 6.279], [8.336, 3.964, 6.334], [10.221, 6.532, 14.165], [6.788, 7.422, 6.049], [3.152, 4.14, 11.252], [6.893, 1.766, 10.141], [0.06, 0.604, 13.279], [6.843, 3.628, 5.76], [10.344, 1.865, 12.291], [4.63, 6.607, 10.925], [5.055, 7.32, 12.322], [8.319, 5.663, 10.347], [7.586, 7.323, 17.46], [8.656, 5.58, 6.23], [9.868, 3.376, 16.637], [0.212, 9.227, 6.63], [0.065, 3.312, 11.606], [4.4, 2.756, 8.606], [1.599, 3.768, 11.565], [8.275, 7.118, 6.711], [8.84, 7.074, 9.752], [1.37, 8.917, 10.786], [4.267, 8.167, 5.267], [3.259, 9.254, 6.018], [3.869, 7.798, 8.386], [1.657, 8.867, 5.906], [5.261, 3.991, 6.021], [7.304, 8.511, 13.02], [7.915, 3.106, 14.325], [2.301, 8.1, 13.2], [4.216, 2.88, 5.396], [10.36, 7.605, 15.44], [8.783, 8.58, 12.351], [7.111, 4.841, 11.027], [3.636, 3.315, 9.921], [1.594, 2.156, 5.79], [10.28, 0.24, 6.143], [2.362, 7.375, 8.814], [4.692, 7.794, 9.794], [1.556, 0.05, 12.962], [8.092, 7.309, 8.331], [10.0, 3.431, 10.096], [3.995, 3.882, 12.594], [6.512, 0.6, 11.174], [3.715, 9.208, 7.588], [5.978, 9.602, 15.393], [8.541, 8.33, 10.755], [5.203, 6.975, 5.946], [2.662, 9.565, 15.775], [8.313, 3.641, 7.915], [9.487, 9.954, 12.816], [8.439, 4.383, 13.586], [0.012, 2.103, 7.94], [10.44, 6.994, 9.578], [4.516, 6.73, 7.386], [3.172, 1.799, 6.067], [5.078, 5.465, 5.321], [3.427, 1.845, 7.678], [9.683, 4.291, 12.566], [3.252, 5.762, 10.938], [3.462, 0.288, 5.51], [4.916, 3.97, 7.633], [5.754, 5.506, 10.524], [8.329, 1.557, 9.39], [9.313, 2.744, 8.809], [2.253, 9.299, 12.132], [0.502, 9.185, 8.248], [9.746, 7.89, 18.612], [4.288, 4.272, 21.92], [1.812, 2.516, 23.677], [4.62, 6.021, 23.731], [9.87, 2.514, 23.732], [1.812, 6.019, 23.678], [5.135, 10.289, 14.116], [7.104, 4.252, 19.575], [3.178, 9.518, 22.204], [7.06, 9.52, 23.676], [5.766, 7.767, 23.306], [0.514, 4.263, 23.307], [4.288, 0.769, 21.921], [1.76, 7.769, 21.719], [0.513, 7.765, 23.306], [4.452, 7.553, 17.844], [7.438, 4.628, 17.589], [0.516, 0.764, 23.307], [8.428, 9.517, 22.204], [2.247, 2.244, 14.948], [6.129, 6.169, 19.433], [9.54, 0.766, 21.919], [3.6, 0.788, 15.28], [7.011, 7.765, 21.719], [10.492, 0.627, 17.558], [1.812, 9.516, 23.677], [9.714, 7.333, 12.853], [7.062, 6.02, 23.679], [0.53, 9.852, 19.869], [3.21, 9.05, 19.905], [4.031, 2.576, 18.131], [2.733, 1.062, 17.279], [7.937, 0.704, 18.14], [1.071, 8.028, 19.599], [1.496, 3.909, 19.636], [3.177, 6.02, 22.205], [5.763, 0.767, 23.307], [4.62, 9.517, 23.731], [7.058, 2.516, 23.676], [4.751, 7.581, 19.844], [9.738, 0.797, 19.45], [9.871, 6.015, 23.729], [1.76, 4.268, 21.721], [4.527, 4.737, 17.654], [8.427, 2.514, 22.205], [8.428, 6.015, 22.204], [4.618, 2.521, 23.733], [8.364, 9.714, 20.147], [3.164, 2.838, 19.992], [1.107, 5.773, 14.259], [9.538, 4.263, 21.921], [8.169, 2.457, 20.127], [3.178, 2.52, 22.204], [7.01, 0.767, 21.72], [1.944, 8.094, 17.833], [5.763, 4.269, 23.308], [0.843, 2.1, 16.473], [7.008, 4.269, 21.721], [8.518, 5.864, 20.052], [1.76, 0.77, 21.72], [9.539, 7.766, 21.917], [7.869, 7.752, 19.414], [5.964, 2.707, 18.922], [3.221, 6.175, 20.05], [6.536, 0.63, 19.57], [0.932, 5.734, 18.844], [4.289, 7.769, 21.918], [9.87, 9.515, 23.731], [3.434, 9.652, 17.854], [5.797, 5.407, 15.152], [5.877, 6.193, 16.988], [6.104, 9.042, 19.464], [7.254, 5.151, 12.67], [7.093, 3.252, 10.868], [0.218, 2.525, 19.59], [5.011, 10.107, 16.6], [9.311, 9.508, 16.434], [3.701, 9.828, 11.685], [3.104, 6.3, 15.907], [2.127, 3.614, 17.629], [9.597, 5.66, 17.265], [6.319, 6.8, 13.765], [5.986, 7.975, 15.392], [3.514, 4.33, 14.746], [5.555, 9.674, 12.126], [2.049, 7.738, 15.085], [2.877, 6.015, 17.845], [7.349, 2.391, 16.35], [7.395, 10.355, 15.533], [4.629, 0.654, 18.875], [4.789, 2.32, 16.076], [8.887, 5.615, 14.63]]}, "structure_after_r2SCAN": {"cell_angstrom": [10.5, 10.5, 29.0], "elements": "Si Si O O O O Si Si O Si Si Si O O Si O O O O O Si Si Si O Si Si O O Si Si O Si O O O O O Si Si O O O O O O O O O O O Si O Si O O O Si O O O Si O O O O O O O O Si Si O O O O O O O O Hf Hf O Hf Hf O O Hf O O Hf Hf O O O Hf O O O O O O O Hf O O Hf Hf Hf Hf O O Hf Hf O O O Hf Hf O O O O O O Hf O O Hf Hf O O O O Hf O O Hf O O O Hf O Hf O O O O O Nd O O O Nd Sc O Nd Sc Sc Sc Nd O O O O", "tags": "01010001011101111101010101100000111011110001101110110101101000011001101012222211222222211221121212121111111222211221222111212212121221111122111111111111111111111111", "positions_angstrom": [[0.085, 1.847, 6.339], [1.06, 8.146, 9.368], [5.733, 1.923, 9.001], [10.368, 0.889, 14.743], [9.48, 2.924, 5.708], [9.494, 8.159, 6.279], [8.336, 3.964, 6.334], [10.153, 6.605, 14.063], [6.788, 7.422, 6.049], [3.166, 4.158, 11.22], [6.912, 1.764, 10.108], [0.103, 0.623, 13.143], [6.843, 3.628, 5.76], [10.382, 1.873, 12.159], [4.654, 6.591, 10.859], [5.087, 7.322, 12.236], [8.34, 5.661, 10.308], [7.564, 7.355, 17.198], [8.656, 5.58, 6.23], [9.879, 3.476, 16.474], [0.212, 9.227, 6.63], [0.09, 3.352, 11.553], [4.4, 2.756, 8.606], [1.614, 3.82, 11.542], [8.275, 7.118, 6.711], [8.862, 7.068, 9.72], [1.313, 8.949, 10.748], [4.267, 8.167, 5.267], [3.259, 9.254, 6.018], [3.869, 7.798, 8.386], [1.657, 8.867, 5.906], [5.261, 3.991, 6.021], [7.327, 8.556, 12.917], [7.899, 3.117, 14.206], [2.311, 8.108, 13.083], [4.216, 2.88, 5.396], [10.245, 7.725, 15.291], [8.793, 8.619, 12.234], [7.117, 4.836, 10.941], [3.625, 3.312, 9.905], [1.594, 2.156, 5.79], [10.28, 0.24, 6.143], [2.362, 7.375, 8.814], [4.723, 7.809, 9.765], [1.625, 0.088, 12.896], [8.092, 7.309, 8.331], [10.007, 3.482, 10.058], [4.044, 3.892, 12.53], [6.552, 0.583, 11.124], [3.715, 9.208, 7.588], [5.943, 9.657, 15.172], [8.544, 8.37, 10.651], [5.203, 6.975, 5.946], [2.624, 9.619, 15.567], [8.313, 3.641, 7.915], [9.549, 9.959, 12.703], [8.427, 4.402, 13.498], [0.012, 2.103, 7.94], [10.458, 6.968, 9.556], [4.516, 6.73, 7.386], [3.172, 1.799, 6.067], [5.078, 5.465, 5.321], [3.427, 1.845, 7.678], [9.716, 4.306, 12.543], [3.268, 5.773, 10.886], [3.462, 0.288, 5.51], [4.916, 3.97, 7.633], [5.763, 5.494, 10.422], [8.352, 1.544, 9.377], [9.313, 2.744, 8.809], [2.269, 9.316, 12.03], [0.502, 9.185, 8.248], [9.711, 7.962, 18.326], [4.229, 4.327, 21.63], [1.752, 2.572, 23.388], [4.561, 6.077, 23.442], [9.811, 2.57, 23.442], [1.752, 6.074, 23.388], [5.087, 10.298, 13.896], [7.061, 4.307, 19.279], [3.118, 9.574, 21.915], [7.001, 9.575, 23.386], [5.706, 7.823, 23.016], [0.454, 4.319, 23.017], [4.228, 0.825, 21.631], [1.701, 7.824, 21.429], [0.454, 7.82, 23.016], [4.414, 7.622, 17.602], [7.419, 4.667, 17.324], [0.457, 0.82, 23.018], [8.369, 9.573, 21.914], [2.23, 2.334, 14.732], [6.086, 6.219, 19.161], [9.481, 0.821, 21.63], [3.532, 0.822, 15.008], [6.951, 7.82, 21.429], [10.509, 0.688, 17.342], [1.752, 9.572, 23.388], [9.697, 7.339, 12.706], [7.003, 6.075, 23.389], [0.487, 9.864, 19.622], [3.161, 9.095, 19.637], [4.007, 2.606, 17.892], [2.721, 1.133, 17.021], [7.936, 0.743, 17.835], [1.039, 8.054, 19.305], [1.454, 3.966, 19.357], [3.117, 6.076, 21.915], [5.704, 0.823, 23.017], [4.56, 9.573, 23.442], [6.999, 2.572, 23.386], [4.722, 7.646, 19.573], [9.735, 0.841, 19.194], [9.812, 6.071, 23.44], [1.701, 4.323, 21.432], [4.517, 4.769, 17.429], [8.368, 2.57, 21.916], [8.368, 6.071, 21.914], [4.558, 2.576, 23.443], [8.319, 9.785, 19.863], [3.13, 2.897, 19.731], [1.021, 5.844, 14.277], [9.479, 4.319, 21.631], [8.123, 2.504, 19.843], [3.118, 2.575, 21.914], [6.951, 0.822, 21.43], [1.922, 8.102, 17.54], [5.703, 4.324, 23.018], [0.818, 2.187, 16.253], [6.948, 4.324, 21.432], [8.48, 5.913, 19.754], [1.701, 0.825, 21.43], [9.479, 7.822, 21.628], [7.846, 7.814, 19.127], [5.985, 2.721, 18.564], [3.173, 6.229, 19.77], [6.527, 0.674, 19.276], [0.871, 5.782, 18.552], [4.23, 7.825, 21.628], [9.811, 9.57, 23.441], [3.398, 9.713, 17.592], [5.817, 5.412, 14.963], [5.827, 6.267, 16.756], [6.077, 9.092, 19.171], [7.257, 5.158, 12.571], [7.113, 3.248, 10.824], [0.203, 2.569, 19.396], [4.972, 10.179, 16.366], [9.271, 9.658, 16.189], [3.692, 9.832, 11.512], [3.204, 6.339, 15.676], [2.141, 3.678, 17.381], [9.514, 5.766, 17.028], [6.382, 6.822, 13.635], [5.952, 8.028, 15.211], [3.636, 4.303, 14.676], [5.548, 9.635, 11.952], [2.022, 7.742, 14.96], [2.844, 6.037, 17.591], [7.23, 2.448, 16.197], [7.347, 10.43, 15.305], [4.598, 0.703, 18.645], [4.779, 2.373, 15.817], [8.811, 5.685, 14.522]]}, "notes_on_the_results": {"known_limit": "Where our DFT code holds a lanthanide's 4f shell in the core, it uses pslibrary's PAW files with an added f projector. That projector was set by agreement with VASP, so a repeat in VASP isn't wholly independent. "}, "run_times": ["melt and quench of 2 cells with the learned potential PET-MAD, 64 runs (164 atoms): 2,202 to 6,378 s each on 4 vCPUs (AMD EPYC, Intel Xeon).", "r²SCAN relaxation in our DFT code, 128 runs (164 atoms): 132 to 704 s each on 16 vCPUs (AMD EPYC, Intel Xeon).", "HSE06 single point in our DFT code, 4 runs (164 atoms): 435 to 778 s each on 16 vCPUs (AMD EPYC)."]}